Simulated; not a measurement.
{"formula": "Sc4Mg3In", "space_group": "R-3m", "property": "electric field gradients and quadrupole couplings", "method": {"name": "r²SCAN", "program": "dft", "known_error": "In our tests on 74 crystals, 83 quadrupole couplings of various elements lay typically 10% from the measured ones, and within 25% four times in five, though small ones can be far off."}, "notes": ["The gradients are for atoms at rest. Vzz is the tensor's principal value of largest size. A coupling is the size of eQVzz/h, for the isotope's tabulated quadrupole moment Q (Stone, IAEA, INDC(NDS)-0833, 2021). A site's number counts its element's sites in the structure's order.", "Spin–orbit coupling is left out, which can move the gradients at and beside In. In our tests it moved some heavy elements' by next to nothing, and Bi's in Bi₂Se₃ by over half."], "values": {"sites": {"Sc1": {"Vzz_1e21_V_per_m2": -0.24, "asymmetry": 0.0, "isotope": "45Sc", "quadrupole_coupling_size_MHz": 1.26, "highest_NQR_line_MHz": 0.27}, "Sc2": {"Vzz_1e21_V_per_m2": 0.18, "asymmetry": 0.0, "isotope": "45Sc", "quadrupole_coupling_size_MHz": 0.938, "highest_NQR_line_MHz": 0.201}, "Mg1": {"Vzz_1e21_V_per_m2": -0.08, "asymmetry": 0.0, "isotope": "25Mg", "quadrupole_coupling_size_MHz": 0.39, "highest_NQR_line_MHz": 0.117}, "Mg2": {"Vzz_1e21_V_per_m2": 0.14, "asymmetry": 0.0, "isotope": "25Mg", "quadrupole_coupling_size_MHz": 0.669, "highest_NQR_line_MHz": 0.201}, "In": {"Vzz_1e21_V_per_m2": -0.37, "asymmetry": 0.0, "Vzz_axis": "along c (towards a neighbouring Sc)", "isotope": "115In", "quadrupole_coupling_size_MHz": 6.85, "highest_NQR_line_MHz": 1.14}}}, "structure": {"cell": {"a": 5.05, "c": 24.795}, "sites": [["Sc", "6c", 0, 0, 0.1252], ["Sc", "6c", 0, 0, 0.3755], ["Mg", "3a", 0, 0, 0], ["Mg", "6c", 0, 0, 0.2525], ["In", "3b", 0, 0, 0.5]], "relaxed_in": "r²SCAN", "starting_structure": "a calculated one from the Alexandria database"}, "ground_state": {"method": "r²SCAN", "program": "dft", "energy_above_hull_meV_per_atom": 9, "magnetic_order": "none"}, "notes_on_the_results": {"notes": ["By Löwdin's projections, In's p orbital along the axis of Vzz holds 1.11 electrons, and the two across it 1.11 each on average. These counts move charge from anions to cations, so they compare only between sites with like neighbours, and to about 0.03 electron. In our tests an imbalance of under 0.2 electron followed the gradient poorly.", "At Sc1, Sc2, Mg1 and Mg2, a coarser mesh of k-points may change the gradient by up to a quarter, or by 0.04 × 10²¹ V/m² where it is small."]}, "run_times": {"this_property": ["r²SCAN single point with electric field gradients, 2 runs (8 atoms): 9 s (1,323 k-points) and 12 s (2,048 k-points) on 16 vCPUs (AMD EPYC).", "r²SCAN single point (8 atoms, 500 k-points): 14 s on 4 vCPUs (AMD EPYC).", "Together these used 6.5 vCPU-minutes."]}}